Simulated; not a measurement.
{"formula": "B4C", "space_group": "Cm", "property": "relaxed structure and ground state", "method": {"name": "optB86b-vdW", "program": "VASP 6.6.1", "in_general": "The crystal is relaxed with density functional theory in VASP, a plane-wave PAW code, using optB86b-vdW, a nonlocal van der Waals functional, with spin. DFT starts from a learned potential's guess (PET-MAD or PET-OMat) where that lies near the starting structure, and from the starting structure too where the guess goes far. A few collinear magnetic orders are tried wherever a moment survives, and the relaxation keeps the starting symmetry unless such an order lowers it. All this is at 0 K, for perfectly ordered crystals, without zero-point energy, spin–orbit coupling or a Hubbard U. VASP gives the energies, forces and stresses, and our own optimiser moves the atoms and the cell, with the stress corrected for the finite cutoff.", "caveats": ["Real boron carbide has mostly B₁₁C icosahedra and C–B–C chains, and is rhombohedral because the C takes different places in different icosahedra. In this ordered monoclinic model it always takes the same."]}, "structure": {"cell": {"a": 8.776, "b": 5.606, "c": 5.053, "beta": 118.78}, "sites": [["B", "2a", 0, 0, 0], ["B", "2a", 0.185, 0, 0.6576], ["B", "2a", 0.3831, 0, 0.6316], ["B", "2a", 0.6939, 0, 0.8087], ["B", "4b", 0.0245, 0.1626, 0.3245], ["B", "4b", 0.1324, 0.257, 0.1188], ["B", "4b", 0.2508, 0.2544, 0.5144], ["B", "4b", 0.3567, 0.1612, 0.304], ["C", "2a", 0.1964, 0, 0.9942], ["C", "2a", 0.5723, 0, 0.9234], ["C", "2a", 0.8179, 0, 0.701]], "relaxed_in": "optB86b-vdW", "starting_structure": "a calculated one from the Materials Project", "before_relaxation": {"space_group": "Cm", "cell": {"a": 8.755, "b": 5.594, "c": 5.046, "beta": 118.8}, "sites": [["B", "2a", 0, 0, 0], ["B", "2a", 0.1852, 0, 0.6566], ["B", "2a", 0.3833, 0, 0.631], ["B", "2a", 0.6939, 0, 0.8082], ["B", "4b", 0.0248, 0.1625, 0.3239], ["B", "4b", 0.1327, 0.2569, 0.1184], ["B", "4b", 0.2509, 0.2544, 0.5141], ["B", "4b", 0.3566, 0.161, 0.3039], ["C", "2a", 0.1964, 0, 0.9943], ["C", "2a", 0.5729, 0, 0.9228], ["C", "2a", 0.8176, 0, 0.7012]]}}, "values": {"volume_Å3_per_atom": 7.26, "density_g_per_cm3": 2.53, "formation_energy_eV_per_atom": -0.119, "band_gap_eV": 2.89, "least_direct_gap_eV": 3.15, "magnetic_order": "none"}, "notes_on_the_results": {"notes": ["Relaxed B₄C: space group Cm, 15 atoms in the primitive cell, 7.26 Å³ per atom, 2.53 g/cm³", "Neighbours: B1 and B6 have 2 C at 1.58 to 1.77 Å and 4 B at 1.75 to 1.81 Å. B2, B3 and B7 have 1 C at 1.60 to 1.65 Å and 5 B at 1.75 to 1.83 Å. B4 has 2 C at 1.43 and 1.44 Å (179° apart). B5 has 6 B at 1.73 to 1.83 Å. B8 has 5 B at 1.73 to 1.81 Å and 1 C at 1.77 Å. C1 has 6 B (1 at 1.65, 1 at 1.74 and 4 at 1.77 Å). C2 and C3 have 4 B at 1.43 to 1.61 Å.", "Formation energy: −0.119 eV per atom, from α-rhombohedral B (space group R-3m) and graphite (space group P6_3/mmc).", "Magnetism: no moments survive from a start with parallel spins.", "Band gap (optB86b-vdW): 2.89 eV, indirect, from the zone-boundary point k = (1, 0, 0) to the zone-boundary point k = (0, 0, 0.5). The least direct gap is 3.15 eV, at the zone-boundary point k = (0, 0, 0.5). Here k is in the reciprocal axes of the conventional cell."]}, "run_times": {"this_calculation": ["The learned potential PET-MAD, first guess at the structure, which DFT may not use (15 atoms): 10 s on 4 vCPUs (AMD EPYC).", "VASP, optB86b-vdW single point, 2 runs (15 atoms): 24 s (48 k-points, spin-polarised, light settings) and 44 s (189 k-points) on 32 vCPUs (AMD EPYC).", "The learned potential PET-OMat, finite-difference Hessian to precondition DFT's relaxation (15 atoms): 10 s on 4 vCPUs (AMD EPYC).", "VASP, optB86b-vdW relaxation (15 atoms, 48 k-points, 4 steps): 51 s on 32 vCPUs (AMD EPYC).", "VASP, optB86b-vdW single point with band energies (15 atoms, 80 k-points, bands at 174 k-points): 52 s on 32 vCPUs (Intel Xeon).", "Together these used 93 vCPU-minutes."]}}